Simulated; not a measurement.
{"formula": "FeSb2Se4", "space_group": "C2/m", "property": "phonon spectrum", "method": {"name": "harmonic phonons by finite displacements in r²SCAN+rVV10", "program": "The DFT code for the forces and phonopy 4.13 for the interpolation, with our own scripts for the force constants and sums", "known_error": "In our tests of r²SCAN on magnetic insulators, mostly with a U, the highest optical frequency at Γ, without any longitudinal shift, was typically 1% from the measured one and at worst 35% (17 crystals), and the entropy, which lacks the spins' part, up to 22% too low (4)."}, "notes": ["The force constants are from frozen waves at 6 distinct wavevectors, on a superlattice that is at least 7 Å across. One 10.5 Å across wasn't run, since it might have passed our limits on one calculation's memory, time or number of runs.", "The LO–TO splitting is from Born charges and ε∞ found by perturbation theory with PBEsol+U, on the crystal as relaxed in PBEsol+U, with a U of 3.5 eV on Fe, so the longitudinal modes and the highest frequency are less sure than the rest.", "The optical frequencies at Γ are without the shift of the longitudinal modes.", "The sums over the modes are given whether or not the crystal survives to each temperature, and leave out anharmonicity, thermal expansion and the spins' part.", "An instability between the calculated wavevectors could be missed, as could a weak one to a uniform strain.", "The Debye temperature is that of a Debye spectrum with the same mean frequency, and can lie far from the usual one, which rests on the sound waves.", "The dispersion's lines are in the reciprocal axes of the conventional cell, and run from Γ up to the wave that doubles the primitive cell. A point with * is interpolated, which is least sure for the lowest branches, and can make a real mode imaginary. At ζ = 0 the longitudinal modes have their shift for that direction. On a superlattice under 10 Å across, a low mode with * can be off by half or more, as one was in our test of HfVGe. Here the interpolation may well make the lowest modes too soft.", "Wavevectors q are in the reciprocal axes of the conventional cell.", "The values leave out spin–orbit coupling.", "The remaining notes are on the crystal's structure and ground state.", "Without a U, the gap in r²SCAN+rVV10 of a compound with moments on an open d shell can be several times too narrow.", "r²SCAN+rVV10 can choose the wrong magnetic order, or give one to a crystal that really has none."], "caution": "Some of these results are doubtful; see the notes after them.", "structure": {"cell": {"a": 12.862, "b": 3.981, "c": 15.284, "beta": 115.06}, "sites": [["Fe", "2a", 0, 0, 0], ["Fe", "2d", 0, 0.5, 0.5], ["Sb", "4i", 0.1472, 0, 0.3767], ["Sb", "4i", 0.2225, 0, 0.8689], ["Se", "4i", 0.153, 0, 0.5512], ["Se", "4i", 0.1551, 0, 0.1693], ["Se", "4i", 0.3877, 0, 0.0438], ["Se", "4i", 0.4861, 0, 0.3264]], "relaxed_in": "r²SCAN+rVV10", "starting_structure": "a calculated one from the Open Quantum Materials Database"}, "values": {"has_imaginary_modes": null, "highest_frequency_cm-1": 241, "optical_frequencies_at_gamma_cm-1": [8, 26, 34, 45, 53, 64, 64, 71, 73, 76, 82, 83, 93, 95, 99, 106, 108, 111, 116, 117, 123, 130, 137, 138, 142, 149, 153, 160, 162, 165, 173, 179, 189, 191, 199, 206, 208, 218, 236], "highest_longitudinal_frequency_at_gamma_cm-1": 241, "frequencies_at_zone_boundary_cm-1": {"q = (0, 0, 1/2)": [5, 6, 19, 19, 25, 30, 34, 53, 65, 70, 71, 73, 77, 83, 89, 90, 95, 101, 106, 108, 110, 115, 117, 123, 132, 136, 137, 142, 149, 152, 160, 161, 166, 175, 181, 187, 191, 200, 208, 217, 221, 241], "q = (1, 0, 1/2)": [25, 30, 32, 38, 42, 46, 49, 49, 70, 71, 76, 76, 81, 82, 83, 83, 88, 97, 109, 114, 120, 122, 125, 127, 127, 131, 134, 135, 151, 157, 160, 162, 169, 170, 184, 191, 194, 203, 206, 210, 220, 233], "q = (1, 0, 0)": [25, 27, 35, 38, 40, 47, 49, 49, 72, 72, 73, 76, 82, 82, 83, 85, 87, 95, 112, 113, 120, 121, 126, 127, 127, 131, 133, 136, 151, 157, 162, 162, 169, 175, 181, 186, 192, 204, 210, 213, 217, 234], "q = (1/2, 1/2, 1/2)": [49, 52, 59, 61, 62, 64, 67, 68, 72, 75, 77, 82, 90, 91, 94, 106, 109, 110, 116, 119, 121, 125, 129, 132, 134, 139, 142, 143, 149, 153, 153, 157, 158, 164, 166, 168, 193, 194, 202, 206, 208, 227], "q = (1/2, 1/2, 0)": [49, 52, 59, 60, 64, 65, 66, 67, 73, 75, 77, 80, 91, 92, 93, 107, 108, 110, 116, 118, 123, 123, 129, 132, 133, 139, 142, 143, 150, 152, 154, 158, 159, 161, 168, 168, 192, 193, 204, 206, 208, 228]}, "dispersion_cm-1": {"(ζ, 0, 0)": {"ζ = 0": [0, 0, 0, 8, 26, 34, 48, 53, 64, 64, 71, 73, 77, 82, 83, 93, 95, 99, 106, 111, 114, 116, 117, 130, 137, 137, 142, 143, 149, 153, 160, 162, 167, 177, 179, 189, 191, 205, 206, 210, 218, 240], "ζ = 1/2*": [20, 27, 28, 30, 34, 41, 41, 51, 63, 67, 70, 74, 74, 83, 85, 93, 95, 98, 105, 116, 118, 118, 121, 124, 131, 138, 139, 142, 149, 155, 160, 162, 167, 177, 178, 189, 192, 201, 210, 211, 218, 237], "ζ = 1": [25, 27, 35, 38, 40, 47, 49, 49, 72, 72, 73, 76, 82, 82, 83, 85, 87, 95, 112, 113, 120, 121, 126, 127, 127, 131, 133, 136, 151, 157, 162, 162, 169, 175, 181, 186, 192, 204, 210, 213, 217, 234]}, "(0, ζ, 0)": {"ζ = 0": [0, 0, 0, 13, 26, 34, 45, 53, 64, 70, 71, 76, 82, 83, 93, 95, 95, 99, 108, 111, 112, 117, 123, 130, 137, 138, 142, 148, 153, 159, 162, 165, 173, 177, 179, 189, 191, 199, 206, 207, 218, 236], "ζ = 1/2*": [49, 51, 59, 60, 63, 65, 67, 68, 71, 74, 81, 84, 86, 88, 97, 104, 107, 108, 116, 122, 124, 124, 131, 131, 131, 137, 148, 148, 150, 152, 154, 154, 157, 157, 162, 176, 191, 197, 200, 207, 207, 227], "ζ = 1": [25, 27, 35, 38, 40, 47, 49, 49, 72, 72, 73, 76, 82, 82, 83, 85, 87, 95, 112, 113, 120, 121, 126, 127, 127, 131, 133, 136, 151, 157, 162, 162, 169, 175, 181, 186, 192, 204, 210, 213, 217, 234]}, "(0, 0, ζ)": {"ζ = 0": [0, 0, 0, 8, 28, 34, 45, 53, 64, 64, 71, 73, 77, 82, 90, 93, 95, 99, 106, 108, 111, 116, 117, 123, 130, 137, 138, 142, 149, 153, 160, 162, 166, 176, 179, 189, 191, 202, 206, 218, 221, 240], "ζ = 1/4*": [3, 7, 10, 14, 26, 34, 39, 53, 65, 66, 73, 73, 77, 82, 88, 92, 95, 100, 106, 108, 110, 116, 116, 123, 131, 137, 137, 142, 149, 153, 160, 161, 166, 175, 180, 188, 191, 201, 207, 217, 221, 241], "ζ = 1/2": [5, 6, 19, 19, 25, 30, 34, 53, 65, 70, 71, 73, 77, 83, 89, 90, 95, 101, 106, 108, 110, 115, 117, 123, 132, 136, 137, 142, 149, 152, 160, 161, 166, 175, 181, 187, 191, 200, 208, 217, 221, 241]}}, "density_of_states": {"bin_width_cm-1": 20, "percent_of_modes": [1, 4, 8, 14, 11, 11, 13, 14, 8, 6, 7, 2, 0]}, "mean_frequency_cm-1": 122, "mean_frequency_by_element_cm-1": {"Fe": 136, "Sb": 101, "Se": 128}, "debye_temperature_of_the_mean_frequency_K": 233, "widest_gap_cm-1": 0, "zero_point_energy_meV_per_atom": 22.6, "vibrational_free_energy_meV_per_atom": {"50 K": 21, "100 K": 15, "200 K": -11, "298 K": -49, "600 K": -209, "1000 K": -481}, "vibrational_entropy_J_per_K_mol_atoms": {"50 K": 6.6, "100 K": 17.2, "200 K": 32.1, "298 K": 41.6, "600 K": 58.7, "1000 K": 71.4}, "isochoric_heat_capacity_J_per_K_mol_atoms": {"50 K": 11.0, "100 K": 19.1, "200 K": 23.2, "298 K": 24.1, "600 K": 24.7, "1000 K": 24.9}, "isochoric_specific_heat_at_298_K_J_per_g_K": 0.274, "mean_on_site_force_constant_N_per_m": {"Fe": 70, "Sb": 96, "Se": 87}, "rms_displacement_along_one_axis_at_298_K_Å": null, "rms_displacement_along_one_axis_at_0_K_Å": null, "rms_displacement_by_axis_at_298_K_Å": null}, "ground_state": {"method": "r²SCAN+rVV10", "program": "dft", "energy_above_hull_meV_per_atom": 39, "magnetic_order": "antiferromagnetic"}, "notes_on_the_results": {"notes": ["No mode is imaginary at the wavevectors that were calculated. Between them the interpolation dips to 17i cm⁻¹ in a few modes, which is probably its own error.", "The mode of 5 cm⁻¹ at q = (0, 0, 1/2) is within the calculation's noise of zero, and so might be imaginary.", "The zone's boundary is listed only where a wave doubles the cell. The softest mode there has 54% of its kinetic energy on Se and 37% on Sb, and moves the atoms mostly along b.", "The spectrum has no gap wider than 6 cm⁻¹.", "The displacements are unsettled and may be far off, and the sums at 50 to 200 K are less sure than the rest, since they rest on the longest waves, which the interpolation makes too soft.", "The forces are those of its calculated antiferromagnetic order at 0 K."]}, "run_times": {"this_property": ["r²SCAN+rVV10 single point, 49 runs (28 atoms, 108 k-points, spin-polarised): 2.3 to 19 min each on 16 vCPUs (AMD EPYC), summing to 5.9 h.", "r²SCAN+rVV10 single point, 73 runs (56 atoms, 54 k-points, spin-polarised): 4.9 to 28 min each on 32 vCPUs (AMD EPYC), summing to 13 h.", "PBEsol+U single point, 2 runs (28 atoms, 18 k-points, spin-polarised): 38 to 44 s each on 4 vCPUs (AMD EPYC).", "PBEsol+U single point (28 atoms, 96 k-points, spin-polarised): 46 s on 16 vCPUs (AMD EPYC).", "PBEsol+U search for the lowest filling of the orbitals (28 atoms, 4 k-points, spin-polarised, light settings): 10 min on 4 vCPUs (AMD EPYC).", "PBEsol+U relaxation, 2 runs (28 atoms, spin-polarised): 39 s (60 k-points, 2 steps) and 51 s (32 k-points, 8 steps) on 16 vCPUs (AMD EPYC).", "PBEsol+U single point with band energies, 3 runs (28 atoms, 60 k-points, spin-polarised): from 52 s (bands at 32 k-points) to 1.7 min (bands at 86 k-points) on 16 vCPUs (AMD EPYC), summing to 3.6 min.", "PBEsol+U DFPT permittivity and Born charges with their ground state, 2 runs (28 atoms, spin-polarised): 44 min (40 k-points, 384-point k-mesh for the field's response in a reduced basis) and 4.2 h (160 k-points) on 32 vCPUs (Intel Xeon).", "phonopy, phonon spectrum and thermal properties from given force constants (14 atoms): 5 s on 4 vCPUs (AMD EPYC).", "phonopy, phonon density of states from given force constants (14 atoms): 4 s on 4 vCPUs (AMD EPYC).", "phonopy, phonon dispersion from given force constants (14 atoms): 2 s on 4 vCPUs (AMD EPYC).", "Together these used 666 vCPU-hours."]}}